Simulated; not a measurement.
{"formula": "CdBr2", "space_group": "R-3m", "property": "infrared spectrum", "method": {"name": "r²SCAN+rVV10, from the harmonic vibrations at Γ and the Born charges, with the response to a field in r²SCAN", "program": "dft", "known_error": "In our tests of r²SCAN on 200 measured infrared and Raman lines of 41 crystals, half of the frequencies were within 1.6% and nine in ten within 7%, soft ones worst, but no intensity was compared with a measurement."}, "notes": ["By symmetry, the optical modes are 2A1g + 2Eg, seen in Raman spectra alone; and 3A2u + 3Eu, seen in infrared spectra alone.", "Only a few kinds of bond are examined in naming a mode's motion, so it may also stretch others.", "The lines are at their harmonic, transverse frequencies. Stability away from Γ wasn't calculated. Intensities are areas, averaged over directions and for a mole of the formula as it's written. A relative one has the largest as 100, and is null where symmetry forbids the line. Brackets give the direction of the field that is absorbed. Only the main shares of the kinetic energy are given.", "The remaining notes are on the crystal's structure and ground state.", "The gap of a halide in r²SCAN+rVV10 is typically 25 to 35% too narrow, by our tests."], "caution": "Some of these results are doubtful; see the notes after them.", "structure": {"cell": {"a": 3.98, "c": 37.706}, "sites": [["Cd", "3a", 0, 0, 0], ["Cd", "3b", 0, 0, 0.5], ["Br", "6c", 0, 0, 0.1251], ["Br", "6c", 0, 0, 0.2918]], "relaxed_in": "r²SCAN+rVV10", "starting_structure": "a calculated one from the Open Quantum Materials Database"}, "values": {"infrared_active_lines": 6, "strongest_line_cm-1": 113, "its_intensity_km_per_mol": 214, "total_intensity_km_per_mol": 258, "highest_polar_longitudinal_frequency_cm-1": 185, "lines": [{"frequency_cm-1": 19, "symmetry": "Eu (⊥ c)", "relative_intensity": 0, "raman_active": false, "kinetic_energy": "Br 56%, Cd 44%"}, {"frequency_cm-1": 38, "symmetry": "A2u (∥ c)", "relative_intensity": 0, "raman_active": false, "kinetic_energy": "Br 56%, Cd 44%"}, {"frequency_cm-1": 78, "symmetry": "Eg", "relative_intensity": null, "raman_active": true, "kinetic_energy": "Br 100%"}, {"frequency_cm-1": 82, "symmetry": "Eg", "relative_intensity": null, "raman_active": true, "kinetic_energy": "Br 100%"}, {"frequency_cm-1": 113, "symmetry": "Eu (⊥ c)", "relative_intensity": 100, "raman_active": false, "kinetic_energy": "Cd 59%, Br 41%", "motion": "stretches Cd–Br"}, {"frequency_cm-1": 115, "symmetry": "Eu (⊥ c)", "relative_intensity": 2, "raman_active": false, "kinetic_energy": "Cd 56%, Br 44%", "motion": "stretches Cd–Br"}, {"frequency_cm-1": 142, "symmetry": "A1g", "relative_intensity": null, "raman_active": true, "kinetic_energy": "Br 100%"}, {"frequency_cm-1": 149, "symmetry": "A1g", "relative_intensity": null, "raman_active": true, "kinetic_energy": "Br 100%"}, {"frequency_cm-1": 164, "symmetry": "A2u (∥ c)", "relative_intensity": 18, "raman_active": false, "kinetic_energy": "Cd 59%, Br 41%", "motion": "stretches Cd–Br"}, {"frequency_cm-1": 185, "symmetry": "A2u (∥ c)", "relative_intensity": 0, "raman_active": false, "kinetic_energy": "Cd 56%, Br 44%", "motion": "stretches Cd–Br"}]}, "ground_state": {"method": "r²SCAN+rVV10", "program": "dft", "energy_above_hull_meV_per_atom": 0, "magnetic_order": "none"}, "notes_on_the_results": {"notes": ["The Born charges, as means over directions and each element's atoms, are 2.36 for Cd and −1.18 for Br. A line's dipole needn't follow from the mean Born charges, since their principal values run from 1.63 to 2.73 for Cd and from −1.36 to −0.81 for Br.", "The lowest vibration at Γ, at 19 cm⁻¹, is too near zero to tell whether the crystal would distort."]}, "run_times": {"this_property": ["r²SCAN+rVV10 finite-difference Γ-point phonons with their ground state (6 atoms, 64 k-points): 19 s on 16 vCPUs (Intel Xeon).", "r²SCAN DFPT permittivity and Born charges with their ground state (6 atoms, 64 k-points, further k-points of its own for the field's response): 38 s on 4 vCPUs (Intel Xeon).", "Together these used 7.6 vCPU-minutes."]}}